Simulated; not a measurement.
{"formula": "C13H12ClNO", "space_group": "P2_1", "property": "relaxed structure and formation energy", "method": {"name": "r²SCAN+rVV10", "program": "dft", "known_error": "On molecular and organic crystals with hydrogen in our tests, none with a Hubbard U, it put 14 formation energies 0.1 eV per atom below their measured enthalpies, and made volumes 5% too small, on average. Its competing phases and elements may have used any of our builds. Put on one zero, their energies agreed within 0.13 meV per atom in nine of ten, but about one magnetic run in fifty ended in another state."}, "notes": ["The hull is built from a list of measured and predicted phases of these elements, in the same method. Most of those were relaxed by a learned potential and then loosely by DFT, which in a few left the potential's cell as it was.", "The formation energy leaves out zero-point energy, which matters with so much hydrogen, and in our tests those of compounds rich in N–H bonds lay 0.06 to 0.19 eV per atom below their measured enthalpies.", "The cohesive energy is relative to free atoms, and not to free molecules.", "An organic compound can lie far above the hull and still keep, since its bonds change only over high barriers.", "The groups are judged by their atoms' distances, and leave out bonds to metals.", "A label such as C1 counts that element's sites, in the structure's order.", "The formation energy is relative to graphite, H₂ molecules, O₂ molecules, N₂ molecules and Cl₂ molecules.", "Our list of phases has no other structure of this formula, so none was compared.", "In a crystal of molecules, the gap in r²SCAN+rVV10 was typically 35 to 45% narrower than by G₀W₀ in our tests."], "values": {"formation_energy_eV_per_atom": -0.176, "energy_above_hull_meV_per_atom": 159, "cohesive_energy_eV_per_atom": 5.08, "band_gap_eV": 2.16, "gap_is_direct": false, "least_direct_gap_eV": 2.24, "density_g_per_cm3": 1.47, "volume_Å3_per_atom": 9.4, "magnetic_order": "none", "covalent_groups_of_non_metals_per_formula_unit": {"C13H10N": 1, "H2O": 1}, "dimensions_of_bonding": 0, "is_polar": true, "nearest_neighbours_Å": {"H–O": 0.97, "H–N": 1.04, "C–H": 1.08, "C–N": 1.35, "C–C": 1.37, "H–Cl": 2.05}, "neighbours": {"C1, C2, C3, C5, C7, C8, C11, C12 and C13": "1 H at 1.08 to 1.09 Å and 2 C at 1.37 to 1.42 Å (C–C–C 119 to 121°)", "C4 and C6": "3 C at 1.39 to 1.43 Å", "C9 and C10": "1 N at 1.35 Å and 2 C at 1.41 to 1.43 Å", "H1, H2, H3, H4, H6, H7, H8, H10 and H11": "1 C at 1.08 to 1.09 Å", "H5": "1 O at 0.97 Å, facing 1 Cl at 2.25 Å (O–H···Cl 166°)", "H9": "1 N at 1.04 Å, facing 1 Cl at 2.05 Å (N–H···Cl 171°)", "H12": "1 O at 0.98 Å, facing 1 Cl at 2.21 Å (O–H···Cl 173°)", "O": "2 H at 0.97 and 0.98 Å (106° apart)", "N": "1 H at 1.04 Å and 2 C at 1.35 Å (C–N–C 124°)", "Cl": "1 H at 2.05 Å"}, "lowest_mixture_of_other_formulas": [{"formula": "C", "share_of_atoms": 0.411}, {"formula": "CH4", "space_group": "I-43m", "share_of_atoms": 0.268, "formation_energy_eV_per_atom": -0.258, "structure_is_from": "the Materials Project"}, {"formula": "NH4Cl", "space_group": "P-43m", "share_of_atoms": 0.214, "formation_energy_eV_per_atom": -0.706, "structure_is_from": "the Materials Project"}, {"formula": "H2O", "space_group": "R-3", "share_of_atoms": 0.107, "formation_energy_eV_per_atom": -1.067, "structure_is_from": "the Materials Project"}], "energy_above_that_mixture_meV_per_atom": 159}, "structure": {"cell": {"a": 5.409, "b": 14.589, "c": 6.772, "beta": 99.85}, "sites": [["C", "2a", 0.0073, 0, 0.3166], ["C", "2a", 0.07, 0.0912, 0.0222], ["C", "2a", 0.0799, 0.9282, 0.443], ["C", "2a", 0.1381, 0.0198, 0.1572], ["C", "2a", 0.1329, 0.1777, 0.7217], ["C", "2a", 0.1993, 0.1068, 0.8641], ["C", "2a", 0.2657, 0.1897, 0.5691], ["C", "2a", 0.288, 0.8735, 0.4166], ["C", "2a", 0.3446, 0.9628, 0.1315], ["C", "2a", 0.4055, 0.0487, 0.8438], ["C", "2a", 0.4186, 0.8895, 0.2634], ["C", "2a", 0.4572, 0.5627, 0.3123], ["C", "2a", 0.4733, 0.1325, 0.5539], ["H", "2a", -0.0226, 0.222, 0.7394], ["H", "2a", 0.0186, 0.4122, 0.4345], ["H", "2a", 0.0881, 0.6346, 0.9605], ["H", "2a", 0.1497, 0.5437, 0.6657], ["H", "2a", 0.2169, 0.767, 0.8591], ["H", "2a", 0.2143, 0.2429, 0.4576], ["H", "2a", 0.3441, 0.8177, 0.5208], ["H", "2a", 0.301, 0.5177, 0.3238], ["H", "2a", 0.3888, 0.4356, 0.0448], ["H", "2a", 0.4234, 0.6452, 0.5674], ["H", "2a", 0.4243, 0.3471, 0.7594], ["H", "2a", 0.505, 0.757, 0.868], ["O", "2a", 0.3475, 0.7228, 0.8442], ["N", "2a", 0.4674, 0.98, 0.9775], ["Cl", "2a", 0.1466, 0.3381, 0.1186]], "relaxed_in": "r²SCAN+rVV10", "before_relaxation": {"source": "a measured one from the Crystallography Open Database", "space_group": "P2_1", "cell": {"a": 5.442, "b": 14.935, "c": 6.931, "beta": 99.02}, "sites": [["C", "2a", 0.0067, 0, 0.3085], ["C", "2a", 0.0744, 0.0895, 0.0224], ["C", "2a", 0.0769, 0.9285, 0.4287], ["C", "2a", 0.1351, 0.0189, 0.1513], ["C", "2a", 0.1413, 0.176, 0.73], ["C", "2a", 0.2013, 0.105, 0.8674], ["C", "2a", 0.2713, 0.1868, 0.5798], ["C", "2a", 0.2769, 0.8741, 0.398], ["C", "2a", 0.3358, 0.9615, 0.1212], ["C", "2a", 0.3988, 0.0465, 0.8407], ["C", "2a", 0.4049, 0.8891, 0.2488], ["C", "2a", 0.4635, 0.5601, 0.3135], ["C", "2a", 0.4711, 0.1292, 0.5593], ["H", "2a", 0.0094, 0.216, 0.7439], ["H", "2a", 0.0109, 0.4156, 0.4664], ["H", "2a", 0.0579, 0.6284, 0.9588], ["H", "2a", 0.1283, 0.5368, 0.6689], ["H", "2a", 0.197, 0.7563, 0.85], ["H", "2a", 0.2275, 0.2335, 0.4878], ["H", "2a", 0.324, 0.8255, 0.4842], ["H", "2a", 0.3282, 0.5219, 0.3285], ["H", "2a", 0.428, 0.4403, 0.055], ["H", "2a", 0.4377, 0.6386, 0.5451], ["H", "2a", 0.4603, 0.3514, 0.7697], ["H", "2a", 0.487, 0.7533, 0.842], ["O", "2a", 0.3319, 0.7232, 0.8322], ["N", "2a", 0.458, 0.9782, 0.9686], ["Cl", "2a", 0.1617, 0.3392, 0.1354]]}}, "measured": ["Measured at 200 K: a = 5.442 Å, b = 14.935 Å, c = 6.931 Å and β = 99.02° (Zeitschrift für Kristallographie - New Crystal Structures 226, 321, 2011; COD 8103153). The relaxed volume is 5.4% smaller. In the measured cell, the relaxed fractional coordinates put every atom but H within 0.14 Å of its measured place, and every H within 0.30 Å. A measured place of H is often rough, above all where it was found with X-rays, which hardly see H and put it too near the atom that it is bonded to."], "notes_on_the_results": {"notes": ["DFT reaches this structure both by itself and after a learned potential has taken the relaxation's first steps. No distortion of lower symmetry was looked for, except any that an order of spins or orbitals brings, so the crystal may be unstable against one.", "Its volume ends 5% smaller than in the measured structure from which it began. The calculation leaves out thermal and zero-point expansion.", "The strongest bonds, judged by their lengths, form separate C₁₃H₁₀N and H₂O groups and single Cl atoms, and the shortest contact between those is H–Cl at 2.05 Å. Between atoms other than H it is N–Cl at 3.09 Å.", "No moments survive from a start with parallel spins.", "The band gap is indirect, from the zone-boundary point k = (0.5, 0, 0) to Γ. The least direct gap lies at Γ. Here k is in the reciprocal axes of the conventional cell."]}, "run_times": {"relaxation_and_ground_state": ["The learned potential PET-MAD, first guess at the structure, which DFT may not use (56 atoms): 73 s on 4 vCPUs (AMD EPYC).", "r²SCAN+rVV10 single point, 2 runs (56 atoms, 18 k-points, spin-polarised): 21 to 38 s each on 16 vCPUs.", "r²SCAN+rVV10 relaxation, 5 runs (56 atoms): from 12 s (20 k-points, 2 steps) to 41 s (18 k-points, 11 steps) on 16 vCPUs, summing to 2.0 min.", "r²SCAN+rVV10 single point with band energies, 2 runs (56 atoms, 20 k-points): 12 s (bands at 21 k-points) and 31 s (bands at 55 k-points) on 16 vCPUs.", "Together these used 64 vCPU-minutes."]}}